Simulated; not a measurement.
{"formula": "BaCa2Si2", "space_group": "P2_1/m", "property": "optical response and colour of a metal", "method": {"name": "r²SCAN", "program": "dft", "known_error": "In our tests on 21 metals, its reflectance near 633 nm missed the measured one by 4 percentage points in the median, but by 19 to 28 in copper, TiN and AuAl₂, and in an earlier test by 38 in VN."}, "notes": ["The spectrum is that of independent particles, without local fields or spin–orbit coupling. The free electrons' damping isn't calculated, but taken as 0.1 eV. The transitions between bands are smeared by 0.1 eV, and their lifetimes, which would smooth peaks and dips, are left out.", "A reflectance is a flat surface's at normal incidence, and the colour is that of its mirror reflection in daylight. They and ε are means over polarisations. The film is free-standing and has that mean ε, and the sunlight is AM1.5G. The sphere is far smaller than the wavelength, and a value for a range is a mean over photon energy."], "caution": "Some of these results are doubtful; see the notes after them.", "structure": {"cell": {"a": 5.346, "b": 4.579, "c": 12.398, "beta": 96.43}, "sites": [["Ba", "2e", 0.1802, 0.25, 0.2446], ["Ca", "2e", 0.3455, 0.25, 0.8844], ["Ca", "2e", 0.7514, 0.25, 0.5061], ["Si", "2e", 0.2872, 0.25, 0.6442], ["Si", "2e", 0.8769, 0.25, 0.9865]], "relaxed_in": "r²SCAN", "starting_structure": "a calculated one from the Alexandria database"}, "values": {"unscreened_plasma_energy_of_free_electrons_eV": null, "polarisation_of_plasmon_and_onset": "none, as they are those of the mean ε", "lowest_plasmon_eV": null, "interband_onset_eV": null, "reflectance_percent": {"450 nm": 48, "550 nm": 47, "633 nm": 42, "650 nm": 42}, "permittivity_at_633_nm": {"ε1": 13, "ε2": 13}, "interband_ε2": {"0.5 eV": 9.5, "0.75 eV": 3.7, "1 eV": 3.5, "1.25 eV": 5.4, "1.5 eV": 8.5, "2 eV": 13, "3 eV": 15, "5 eV": 4.4}, "colour_CIELAB": {"L*": 74, "a*": -3, "b*": -2, "C*": 4}, "sunlight_absorbed_by_an_opaque_piece_percent": 57, "daylight_through_a_10_nm_film_percent": 26, "width_of_hyperbolic_range_eV": 0.25, "absorption_of_a_small_sphere_in_water_um2_per_um3": {"400 to 700 nm": 13, "700 to 1350 nm": 3.4}, "mean_interband_ε2_from_800_to_2500_nm": 5.3}, "ground_state": {"method": "r²SCAN", "program": "dft", "energy_above_hull_meV_per_atom": 99, "magnetic_order": "none"}, "notes_on_the_results": {"notes": ["In this method it is a semimetal, whose few free carriers depend on how the Fermi level is smeared. Their plasma energy comes out about 1.3 eV (2.2 along b, 0.7 at 10° from a and 0.5 nearly perpendicular to the ab plane), which is too rough to count as a value, and the plasmon gets none either.", "Up to 8 eV, the mean ε₂ of the transitions between bands has a local peak of 18 at 2.3 eV. It is already over 1 at 0.3 eV, the lowest energy that is looked at, so no onset is given.", "The absorption of a small sphere of it in water has no strong, clear peak between 0.5 and 5 eV, but rises to 91 μm² per μm³ by 5 eV. The sphere's plasmon needs ε₁ near −3.5 and a small ε₂.", "From 0.44 eV to 0.69 eV the crystal is hyperbolic: ε₁ is negative for one polarisation and positive for another, and in both larger in size than ε₂. The loss matters least at 0.56 eV, where ε is −25 + 20i along b and 13 + 1.2i at 35° from c. Its lower end is set by the negative ε₁, and just beyond it ε is −43 + 43i along b. Its upper end is set by the negative ε₁, and just beyond it ε is −11 + 11i along b."]}, "run_times": {"this_property": ["r²SCAN single point with independent-particle optics (10 atoms, 192 k-points, 151 bands, k·p interpolation between the k-points): 2.6 min on 4 vCPUs (Intel Xeon)."]}}